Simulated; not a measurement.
{"material": "a (110) superlattice of rutile TiO₂ and GeO₂, with 2 and 1 planes of cations in turn, stress-free", "wanted": "its energy against competing phases", "series": ["a (110) superlattice of rutile TiO₂ and another oxide, with 2 and 1 planes of cations in turn, stress-free: that oxide changes", "a (110) superlattice of rutile TiO₂ and GeO₂, stress-free: the number of planes of each changes", "a (hkl) superlattice of rutile TiO₂ and GeO₂, with 2 and 1 planes of cations in turn, stress-free: the layers' plane changes"], "method": "Plane-wave PAW DFT in VASP 6.6.1 (a patched build, r10), at 0 K and without spin, in a neutral periodic cell, Ti₈Ge₄O₂₄. It has a cutoff of 600 eV, mostly the GW potentials, a correction for Pulay stress, and 12 k-points, moved a quarter of a step off Γ. The learned potential PET-MAD searched for distortions from 34 shaken starts, and PBEsol relaxed its lowest minimum. Each functional relaxed the atoms and the lattice itself, and went on downhill wherever a vibration at Γ was unstable, alone or with a strain, whose stiffness was taken from the learned potential. So only distortions with this cell's period were tried. Each other phase has its own search and relaxations, in a cell and on a k-mesh of its own. HSE06's energies are for the r²SCAN+rVV10 structures, as PBEsol's on a fine k-mesh plus the hybrid's change from it on a coarse one.", "definitions": "A formula unit is that of the undoped host, TiO₂, with its share of any added or missing atoms. Energies have no zero-point or thermal part, and no surfaces. A cell's framework is the bonds of the cations on Ti's sites, up to 1.3 times each one's mean length. The cell counts as its phase while it keeps most of the ideal framework's bonds, gains few others, and keeps roughly its shape, so it may be tilted, distorted, or rebuilt around a dopant. Coordinations are Hoppe's effective ones. Other compounds of these elements, which weren't tried, may lie lower.", "known_errors": ["Against measurements, where the first method is judged by marks that were set beforehand.", "The enthalpy from undoped rutile to anatase, brookite and α-PbO₂-type TiO₂, in r²SCAN+rVV10, PBEsol, the LDA and HSE06: 3 changes are off by 169%, 287%, 240% and 305% of their mean size (mark 50%); the sign is right in 0, 0, 0 and 0 of 3 (mark 100%). That misses.", "No superlattice has a check against measurements.", "No energy of splitting has a check against measurements.", "In four cases, finer k-meshes moved these energies by up to 1.5 meV per formula unit (6% of that difference), and HSE06's by up to 4 meV (1% of that one).", "The learned potential slightly favours polar forms. Of the first 135 cells that were searched again from another seed, two ended lower, by 1 and 4 meV per formula unit. "], "a_formula_unit_could_split_into": {"rutile TiO₂": 0.667, "rutile GeO₂": 0.333}, "its energy over the compounds into which it could split, in meV per formula unit": {"r²SCAN+rVV10": 31.7, "PBEsol": 19.0, "LDA": 21.5, "HSE06": 32.5, "methods_agree_on_the_sign": "yes"}, "each_phase_in_r²SCAN+rVV10": {"rutile": {"space_group": "Cmmm", "a_b_c_A": [4.534, 4.534, 2.921], "volume_per_formula_unit_A3": 30.02, "mean_bond_A_and_coordination": {"Ti": [1.942, 6.0], "Ge": [1.914, 6.0]}, "framework's_bonds": {"ideal": 72, "lost": 0, "new": 0}, "largest_shift_from_an_ideal_site_A": 0.06, "HSE06_gap_eV": 3.32}, "rutile TiO₂": {"space_group": "P4_2/mnm", "a_b_c_A": [4.584, 4.584, 2.951], "volume_per_formula_unit_A3": 31.0, "mean_bond_A_and_coordination": {"Ti": [1.954, 6.0]}, "framework's_bonds": {"ideal": 48, "lost": 0, "new": 0}, "largest_shift_from_an_ideal_site_A": 0.0, "HSE06_gap_eV": 3.4}, "rutile GeO₂": {"space_group": "P4_2/mnm", "a_b_c_A": [4.404, 4.404, 2.875], "volume_per_formula_unit_A3": 27.87, "mean_bond_A_and_coordination": {"Ge": [1.887, 6.0]}, "framework's_bonds": {"ideal": 48, "lost": 0, "new": 0}, "largest_shift_from_an_ideal_site_A": 0.0, "HSE06_gap_eV": 3.77}}, "run_times": ["a search with the learned potential PET-MAD, 3 runs (24 to 36 atoms): 45 to 96 s each on 16 vCPUs (AMD EPYC).", "PBEsol relaxation in VASP, 2 runs (36 atoms): 212 to 283 s each on 32 vCPUs (AMD EPYC, Intel Xeon).", "PBEsol forces on displaced atoms in VASP, 2 runs (36 atoms): 1,492 to 1,493 s each on 32 vCPUs (AMD EPYC).", "r²SCAN+rVV10 relaxation in VASP (36 atoms): 1,452 s on 32 vCPUs (AMD EPYC).", "PBEsol permittivity and Born charges by perturbation theory in VASP, 2 runs (36 atoms): 1,413 to 1,633 s each on 32 vCPUs (AMD EPYC).", "r²SCAN+rVV10 forces on displaced atoms in VASP, 2 runs (36 atoms): 1,018 to 1,344 s each on 32 vCPUs (AMD EPYC, Intel Xeon).", "r²SCAN+rVV10 forces on a crystal that slides across the grid in VASP, 4 runs (24 to 36 atoms): 154 to 836 s each on 16 vCPUs (Intel Xeon).", "r²SCAN+rVV10 relaxation under constant forces in VASP (36 atoms): 947 s on 32 vCPUs (Intel Xeon).", "r²SCAN+rVV10 levels on a fine mesh in VASP (36 atoms): 337 s on 32 vCPUs (AMD EPYC).", "PBEsol relaxation under constant forces in VASP (36 atoms): 353 s on 32 vCPUs (AMD EPYC).", "PBEsol levels on a fine mesh in VASP, 2 runs (36 atoms): 259 to 264 s each on 32 vCPUs (AMD EPYC).", "LDA relaxation in VASP (36 atoms): 548 s on 32 vCPUs (AMD EPYC).", "LDA forces on displaced atoms in VASP (36 atoms): 893 s on 32 vCPUs (AMD EPYC).", "LDA permittivity and Born charges by perturbation theory in VASP (36 atoms): 1,591 s on 32 vCPUs (AMD EPYC).", "LDA relaxation under constant forces in VASP (36 atoms): 147 s on 32 vCPUs (Intel Xeon).", "LDA levels on a fine mesh in VASP (36 atoms): 226 s on 32 vCPUs (AMD EPYC).", "HSE06 single point in VASP, 3 runs (24 to 36 atoms): 557 to 950 s each on 32 vCPUs (AMD EPYC, Intel Xeon).", "dielectric-dependent hybrid single point in VASP (36 atoms): 688 s on 32 vCPUs (AMD EPYC).", "PBEsol relaxation in VASP, 6 runs (24 atoms): 185 to 577 s each on 16 vCPUs (AMD EPYC, Intel Xeon).", "PBEsol forces on displaced atoms in VASP, 9 runs (24 atoms): 512 to 931 s each on 16 vCPUs (AMD EPYC, Intel Xeon).", "r²SCAN+rVV10 relaxation in VASP, 4 runs (24 atoms): 936 to 1,492 s each on 16 vCPUs (AMD EPYC, Intel Xeon).", "PBEsol permittivity and Born charges by perturbation theory in VASP, 2 runs (24 atoms): 937 to 1,226 s each on 16 vCPUs (AMD EPYC).", "r²SCAN+rVV10 forces on displaced atoms in VASP, 4 runs (24 atoms): 676 to 924 s each on 16 vCPUs (AMD EPYC, Intel Xeon).", "LDA relaxation in VASP, 2 runs (24 atoms): 311 to 877 s each on 16 vCPUs (AMD EPYC).", "LDA forces on displaced atoms in VASP, 2 runs (24 atoms): 286 to 407 s each on 16 vCPUs (AMD EPYC, Intel Xeon).", "PBEsol levels on a fine mesh in VASP, 2 runs (24 atoms): 126 to 295 s each on 16 vCPUs (AMD EPYC, Intel Xeon)."]}